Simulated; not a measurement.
{"formula": "AmP2O7", "space_group": "Pca2_1", "property": "relaxed structure and formation energy", "method": {"name": "r²SCAN", "program": "dft", "known_error": "On compounds of Pa to Cm in our tests, with or without rVV10, it missed over 50 measured formation enthalpies by 0.07 to 0.08 eV per atom and 147 volumes by 2.2% on average."}, "notes": ["DFT took every step of the relaxation. No distortion of lower symmetry was looked for, except any that an order of spins or orbitals brings, so the crystal may be unstable against one.", "The values with spin–orbit coupling rest on a further run, with no atom moved and the spins started along c. All the others leave it out. With Pa to Cm we haven't tested the coupling's effect on the formation energy against measurement, and it can differ much between functionals and between programs.", "The hull is built from a list of measured and predicted phases of these elements, in the same method. Most of those were relaxed by a learned potential and then loosely by DFT, which in a few left the potential's cell as it was.", "In our tests the cohesive energies of Th to Cm missed by up to 1 eV per atom.", "The density takes Am's mass number as 243.", "A label such as Am1 counts that element's sites, in the structure's order.", "Nearly all the compounds of Am from which the hull is built are copies of like elements' compounds, so a missing competing phase is likelier than usual.", "A partly filled 5f shell has several states in r²SCAN, and a calculation can end in one that is up to 0.1 eV per atom above the lowest, with another gap and another ranking of the magnetic orders. An order of the 5f electrons can distort a crystal far more here than it really does: in our tests it strained a cubic one by 3.5%. In our tests against measurement, r²SCAN bound trivalent americium too weakly, by about 0.8 eV for each Am atom, and tetravalent by 0.4. So it can make americium divalent where it really isn't.", "The moments on americium are the spins alone, without the orbital moment, which opposes the spin and is usually as large or larger. The real moments on americium, and their order, may be quite different, or they may vanish.", "Americium has no stable isotope, so this crystal is radioactive.", "r²SCAN can choose the wrong magnetic order, or give one to a crystal that really has none."], "caution": "Some of these results are doubtful; see the notes after them.", "structure": {"cell": {"a": 8.644, "b": 16.808, "c": 8.633}, "sites": [["Am", "4a", 0.0002, 0.1339, 0], ["Am", "4a", 0.0131, 0.6201, 0.0569], ["P", "4a", 0.0922, 0.1801, 0.4112], ["P", "4a", 0.1002, 0.6693, 0.4408], ["P", "4a", 0.1033, 0.9329, 0.102], ["P", "4a", 0.1101, 0.4122, 0.1524], ["O", "4a", 0.0226, 0.0999, 0.4831], ["O", "4a", 0.0301, 0.2503, 0.503], ["O", "4a", 0.0389, 0.4035, 0.3122], ["O", "4a", 0.0424, 0.1807, 0.2426], ["O", "4a", 0.0463, 0.9153, 0.2641], ["O", "4a", 0.0481, 0.3397, 0.0494], ["O", "4a", 0.0633, 0.4885, 0.0734], ["O", "4a", 0.0808, 0.615, 0.3028], ["O", "4a", 0.099, 0.7566, 0.3965], ["O", "4a", 0.1082, 0.022, 0.0704], ["O", "4a", 0.2165, 0.3985, 0.6574], ["O", "4a", 0.2331, 0.1725, 0.9259], ["O", "4a", 0.2392, 0.6452, 0.5368], ["O", "4a", 0.2416, 0.8945, 0.5687]], "relaxed_in": "r²SCAN", "before_relaxation": {"source": "a guess, made by putting other elements into another crystal's structure, with its cell estimated from like compounds, by learned potentials and a fit to DFT's volumes", "space_group": "Pa-3", "cell": {"a": 8.794}, "sites": [["Am", "4a", 0, 0, 0], ["P", "8c", 0.3968, 0.3968, 0.3968], ["O", "4b", 0.5, 0.5, 0.5], ["O", "24d", 0.0573, 0.7339, 0.4273]]}}, "values": {"formation_energy_eV_per_atom": -2.581, "energy_above_hull_meV_per_atom": 4, "cohesive_energy_eV_per_atom": 5.48, "band_gap_eV": 0.87, "gap_is_direct": true, "least_direct_gap_eV": 0.87, "density_g_per_cm3": 4.42, "volume_Å3_per_atom": 15.68, "magnetic_order": "ferromagnetic", "kind_of_order_is_decided_in_this_method": false, "net_moment_μB_per_formula_unit": 5.0, "formation_energy_with_spin_orbit_eV_per_atom": -2.622, "band_gap_with_spin_orbit_eV": 0.8, "dimensions_of_bonding": 3, "is_polar": true, "nearest_neighbours_Å": {"P–O": 1.51, "Am–O": 2.19}, "neighbours": {"Am1 and Am2": "6 O at 2.19 to 2.27 Å [AmO₆ octahedron, angles 80 to 106°]", "P1, P2, P3 and P4": "4 O at 1.51 to 1.60 Å", "O1 and O6": "2 P at 1.59 to 1.60 Å (132 to 143° apart)", "O2, O3, O4, O5, O7, O8, O9, O10, O11, O12, O13 and O14": "1 P at 1.51 to 1.52 Å and 1 Am at 2.19 to 2.27 Å"}, "lowest_mixture_of_other_formulas": [{"formula": "AmP4O12", "space_group": "C2/c", "share_of_atoms": 0.567, "formation_energy_eV_per_atom": -2.444, "structure_is_by_analogy": true}, {"formula": "AmPO4", "space_group": "P2_1/c", "share_of_atoms": 0.4, "formation_energy_eV_per_atom": -2.998, "structure_is_by_analogy": true}, {"formula": "O2", "space_group": "C2/m", "share_of_atoms": 0.033, "formation_energy_eV_per_atom": -0.028, "structure_is_from": "the Materials Project"}], "energy_above_that_mixture_meV_per_atom": 4}, "notes_on_the_results": {"notes": ["Opposed spins lay about as low or lower in the rougher runs, and that order may not have been relaxed in the structure by which parallel spins then gained, so the kind of order isn't decided.", "The crystal's relaxation began in space group Pa-3 with 40 atoms in the primitive cell, and didn't keep that symmetry.", "Through its 6 O, each Am shares corners with 6 P. Through its 4 O, each P shares corners with 3 Am and 1 P (P–O–P 132 to 143°).", "The formation energy is relative to distorted double hcp Am (antiferromagnetic in r²SCAN, unlike the real metal), black P (measured enthalpies usually start from red P or else from white P, which lies higher) and O₂ molecules.", "Another structure of this formula, one built by analogy with a form of UP₂O₇, in space group P2_12_12_1, lies 4 meV per atom above the crystal, which counts as a tie, and its volume is about 2% larger.", "The band gap is direct, at Γ. Both edges of the gap belong to the majority spin. r²SCAN puts the filled 5f levels of americium too high and the empty ones too low, so the real gap may be much wider than r²SCAN's, as it was by 1.5 to 2 eV in our tests of three dioxides."]}, "run_times": {"relaxation_and_ground_state": ["r²SCAN single point, 18 runs (spin-polarised): from 16 s (40 atoms, 3×3×3 k-mesh) to 36 min (80 atoms, 16 k-points, light settings) on 16 vCPUs, summing to 2.1 h.", "r²SCAN single point (80 atoms, 36 k-points, spin-polarised): 22 min on 32 vCPUs (Intel Xeon).", "r²SCAN relaxation, 3 runs (spin-polarised): from 3.0 min (40 atoms, 54 k-points, 5 steps) to 3.1 h (80 atoms, 18 k-points, 27 steps) on 16 vCPUs, summing to 3.2 h.", "r²SCAN single point with band energies, 3 runs (80 atoms, spin-polarised): from 9.4 min (8 k-points, bands at 14 k-points) to 24 min (36 k-points, bands at 4 k-points) on 16 vCPUs, summing to 51 min.", "r²SCAN+SOC single point with band energies (80 atoms, 8 k-points, bands at 14 k-points): 94 min on 16 vCPUs (Intel Xeon).", "Together these used 136 vCPU-hours."]}}